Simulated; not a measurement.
{"film": "amorphous In–Ga–Zn oxide (In:Ga:Zn = 1:1:4)", "defect": "one N in place of an O", "series": "N atoms in place of O in amorphous In–Ga–Zn oxide (In:Ga:Zn = 1:1:4), from site to site", "method": "Plane-wave PAW DFT in our DFT code, at the one k-point (¼, ¼, ¼) and at the film's own fixed lattice. r²SCAN found the structures, with the middle of a smooth cutoff at 330 eV in the searches and then at 540 eV. HSE06, DD-PBE0 and HISS are single points at those structures, at 510 eV. DD-PBE0 has 1/ε∞ = 0.272 of exact exchange, by the film's calculated ε∞, and HISS is a double range-separated hybrid. An even number of electrons was relaxed without spin, and then tested for a lower magnetic state in r²SCAN, but not in the hybrids. \"HSE06, relaxed\" is no single point, but has each structure converged again in HSE06. At each charge DFT relaxed starting structures about the site. Where a first round of those gave a form of the wanted sort, with an even number of electrons, a learned potential proposed more. The lowest form of that sort was taken, which needn't be the lowest in the cell. Where hops were searched, it then settled, step by step, into any lower minimum that it reaches with its charge kept, either over less than 0.2 eV or, if that minimum is no hop away, by a way no higher than its lowest hop. The film wasn't annealed about it. At −1 it's the ion N³⁻ at the chosen O's site, or within 2.5 Å of it. At 0 that N has one hole, and at +1 it's bonded to a neighbouring O, wherever the two then lie. A lone N with two holes, or one that is bonded to several O, wasn't searched. A single hole counts as trapped if two atoms have at least 0.45 of its spin in r²SCAN, by Hirshfeld's moments. r²SCAN tends to spread a hole, and to distort the film too little about it. It may find none where a hybrid would, and the hybrids' single points may bind one too weakly. That, or a missed form, would make the correlation energy U too low. A formation energy has the Fermi level at the same method's conduction edge, counts N from ½N₂ and O from ½O₂ at rest, and has Kumagai and Oba's correction for a charge's images. A level (q/q′) is the Fermi level at which those charges' lowest forms tie. Unless they say otherwise, levels are counted from the same method's conduction edge in the perfect cell, with its atoms at rest, so a positive one is in the band. The valence edge is that cell's highest filled level, and a level under it means that the holes would rather be in the band. Two charges' forms may lie at different places, and what is calculated from both then includes the energy of that move. The edges are from a 2×2×2 mesh through Γ. Electrons that spread over more than a quarter of the atoms are the band's, and give no value. Atoms' charges and spins, lengths and harmonic wavenumbers are r²SCAN's, the last with all but the defect's own atoms held. A free energy adds the ideal gases, those atoms' modes and an O₂'s spin states, less the chosen O's three modes for each O of the film that those atoms include or replace, and no other change in the film's vibrations or edges. To see whether the glass itself had relaxed, each of r²SCAN's forms was undone and relaxed, which can miss a gain. A form one hop away wasn't, and may include one. It's the end of a hop that was recorded, and others may end lower. In, Ga and Zn count as bonded to O, F or N within 2.65, 2.35 and 2.5 Å, and to Cl within 0.35 more. Two anions are bonded within 2.1 Å, or 2.3 with Cl. A metal's count of O leaves out an added O₂. Its bond to O is broken or made if it passes that length by 0.15 Å on both sides. Coordinates are in Å from the middle of the defect's anions, or from the O that has most of a lone hole, as are a form's distances to the chosen site and to other forms. The film's change leaves out any atom that is added or taken out, with its bonds.", "film's_making": "The film is modelled by 6 cubic, periodic and stoichiometric cells of 156 atoms, with no surface and no hydrogen of their own. A learned potential cooled each from a melt, at 10 K/ps from 1,900 to 700 K, at no pressure. 2 more of this film's cells were dropped for beginning to crystallise. r²SCAN relaxed the cells to zero pressure, though a cube keeps a shear stress of about 1 GPa, and aged them: it put a vacancy (neutral, and +2) or a proton at each O, or a hydride beside each metal atom, relaxed, undid that and relaxed again, and kept any form that was over 0.04 eV lower with no O–O or metal–metal bond. A wider search can still find lower ones. A sputtered or ALD film isn't made so, and its structure may differ.", "known_errors": "At 30 sites of ten such defects in three compositions, r²SCAN's search was repeated with up to twice the starts and other random shakes. Of their 55 forms, 51 kept their energy within 0.05 eV. The other four differed by 0.3 to 0.5 eV (20 to 35% of r²SCAN's mean gap), two each way, so a search can miss a lower form. In cells four times as large, relaxed again in r²SCAN at the lower cutoff and with no new search, 55 formation energies moved by 0.13 eV, and 39 levels by 0.12 (root mean squares; both about 9% of that gap). Those of charged added O, of two holes and of two trapped electrons moved by up to 0.5. At the same structures, 16 r²SCAN levels differed in VASP by 0.04 eV, and 47 formation energies by 0.08 (root mean squares; 3 and 6% of that gap). From each method's conduction edge, 27 two-electron levels of added O, and of N, F or Cl in an O's place, lay on average 0.60 eV higher in r²SCAN than in the RPA with G₀W₀'s edge, and 0.42 higher in HSE06 (20 and 14% of G₀W₀'s gap). DD-PBE0's and HISS's differed from the RPA's by 2 and 4% of it (root mean squares).", "lab_check": "No energy or level of this defect in an amorphous film was compared with a measurement, so those and their trends with composition are unchecked. In crystals, the enthalpies of making Zn₃N₂, GaN and InN from their metals' oxides and N₂, with O₂ given off, were compared with measured ones, at 298 K and with r²SCAN's harmonic modes. HSE06's were 8% too low (0.39 eV for each N; a root mean square), which misses our bar of 0.2 eV, DD-PBE0's 8%, r²SCAN's 6% and HISS's 3%. HSE06's changes between metals were off by 22% of the measured changes, within our bar of 50%. In crystalline ZnO, the (0/−1) level's depth under the conduction edge was compared with a measured optical threshold. HSE06's was 45% too shallow (0.95 eV), which misses our bar of 0.3 eV, r²SCAN's 72%, DD-PBE0's 30% and HISS's 27%, though a threshold can overstate a level's depth. There HSE06 puts most of the neutral form's hole on N, as is observed. The level's change between oxides is unchecked. HSE06's gap of amorphous InGaZnO₄ is 21% under measured ones, and DD-PBE0's and HISS's are 8 to 9% over.", "cell": {"atoms": "In12 Ga12 Zn48 O84", "side_Å": 12.49, "film's_density_g/cm³": 5.7}, "site": "cell 1, site 103 (Zn4), an O that was chosen at random, apart from its cell's others", "that_O_in_the_perfect_film": {"its_metals_(and_how_many_O_each_has)": "Zn at 1.99 Å (4 O), Zn at 2.03 Å (5 O), Zn at 2.04 Å (4 O), Zn at 2.09 Å (4 O)", "Bader_charge_e": -1.3, "electron's_potential_energy_over_the_mean_at_O_eV": -0.02, "atoms_within_3.5_Å_of_it_xyz": "O 0.00 0.00 0.00; Zn 0.06 -0.29 -1.97; Zn 0.04 -1.98 0.45; Zn -1.79 0.92 0.30; Zn 0.70 1.96 -0.22; Zn 2.44 0.24 1.20; O 2.03 -1.78 1.21; O -1.15 2.75 -0.31; O 1.75 2.11 1.43; O -0.14 1.46 -2.80; O -1.37 -1.54 -2.44; O -2.18 -2.40 -0.15; O -3.01 0.51 -1.14; O -2.49 0.54 2.06; O 1.70 -1.15 -2.64; In -1.26 -0.73 3.10; O -0.63 -2.56 2.27"}, "cell's_gap_eV": {"r²SCAN": 1.2, "HSE06": 2.38, "DD-PBE0": 3.29, "HISS": 3.28, "HSE06, relaxed": 2.43}, "calculated_static_permittivity_in_the_correction": 12.2, "charges": [{"charge": "+1", "starting_structures": "33, of which 2 shared their charge with a band, or had no bond to hold it", "it_is": "N bonded to an O", "bonds": ["O–N at 1.524 Å"], "its_anions": [{"atom": "O", "its_metals_(and_how_many_O_each_has)": "Zn at 1.91 Å (4 O), Zn at 1.94 Å (4 O)", "Bader_charge_e": -0.9}, {"atom": "N", "its_metals_(and_how_many_O_each_has)": "Zn at 1.98 Å (4 O), Zn at 1.99 Å (3 O), Zn at 2.05 Å (3 O)", "Bader_charge_e": -0.89}], "from_the_chosen_site_Å": 0.65, "film's_change": {"furthest_move": "O by 1.77 Å", "move_over_0.5_Å": "1 O", "bonds_broken": "1 In–O and 1 Zn–O", "bonds_made": "1 Zn–O"}, "atoms_within_3.5_Å_xyz": "O 0.55 0.48 0.23; N -0.55 -0.48 -0.23; Zn 0.29 1.90 -1.07; Zn -2.18 0.66 -0.14; Zn 2.21 -0.40 0.60; Zn -0.30 -0.65 -2.25; Zn -0.29 -2.42 0.04; O 1.75 -2.32 0.79; O -1.56 2.49 -0.79; In -1.58 -0.98 2.50; O -0.03 0.24 3.20; O -0.35 1.21 -3.05; O -2.87 0.47 1.71; O 2.07 2.20 -1.70", "its_own_atoms'_wavenumbers_cm⁻¹": [779, 635, 544, 385, 340, 233], "highest_filled_Kohn–Sham_level,_where_it's_over_the_valence_edge_and_lies_at_the_defect,_from_the_conduction_edge_eV": {"r²SCAN": -0.7, "HSE06": -1.7, "DD-PBE0": -2.59, "HISS": -2.53, "HSE06, relaxed": -1.57}, "formation_energy_eV": {"r²SCAN": 5.44, "HSE06": 5.58, "DD-PBE0": 6.0, "HISS": 6.16, "HSE06, relaxed": 5.58}, "of_which_the_images'_correction_in_r²SCAN_eV": 0.1, "to_add_for_a_free_energy_eV": {"against": "1 bar of N₂ and 0.2 bar of O₂", "100 °C": -0.04}}, {"charge": "0", "starting_structures": "8, of which 1 shared their charge with a band, or had no bond to hold it", "its_anions": [{"atom": "N", "its_metals_(and_how_many_O_each_has)": "Zn at 1.99 Å (3 O), Zn at 2.01 Å (4 O), Zn at 2.03 Å (3 O), Zn at 2.08 Å (3 O)", "Bader_charge_e": -1.23, "spin": 0.65}], "atoms_with_at_least_0.1_of_the_hole's_spin": [{"atom": "N", "its_metals_(and_how_many_O_each_has)": "Zn at 1.99 Å (3 O), Zn at 2.01 Å (4 O), Zn at 2.03 Å (3 O), Zn at 2.08 Å (3 O)", "Bader_charge_e": -1.23, "spin": 0.65, "is_the_defect's_own_atom": true}], "from_the_chosen_site_Å": 0.1, "film's_change": {"furthest_move": "O by 0.14 Å"}, "atoms_within_3.5_Å_xyz": "N 0.00 0.00 0.00; Zn 0.22 -0.29 -1.96; Zn 0.07 -1.96 0.42; Zn -1.72 1.00 0.38; Zn 0.76 1.92 -0.23; Zn 2.58 0.27 1.21; O 2.12 -1.74 1.20; O -1.08 2.80 -0.32; O -1.26 -1.49 -2.42; O 1.83 2.12 1.41; O -2.93 0.52 -1.05; O -0.06 1.46 -2.82; O -2.12 -2.44 -0.17; O -2.43 0.66 2.15; In -1.19 -0.69 3.08; Ga -2.83 -1.26 -1.43; O 1.81 -1.15 -2.69; O -0.57 -2.53 2.26", "formation_energy_eV": {"r²SCAN": 4.47, "HSE06": 4.66, "DD-PBE0": 4.68, "HISS": 4.78, "HSE06, relaxed": 4.65}}, {"charge": "−1", "starting_structures": "24", "it_is": "a nitride ion", "its_anions": [{"atom": "N", "its_metals_(and_how_many_O_each_has)": "Zn at 2.00 Å (3 O), Zn at 2.00 Å (3 O), Zn at 2.03 Å (3 O), Zn at 2.07 Å (3 O), Zn at 2.15 Å (4 O)", "Bader_charge_e": -1.55}], "from_the_chosen_site_Å": 0.29, "film's_change": {"furthest_move": "Zn by 0.30 Å"}, "atoms_within_3.5_Å_xyz": "N 0.00 0.00 0.00; Zn -0.09 -1.97 0.31; Zn -0.11 -0.28 -1.98; Zn -1.85 0.82 0.19; Zn 0.48 1.98 -0.34; Zn 1.93 0.16 0.95; O 1.89 -1.97 1.13; O 1.52 2.26 1.31; O -1.38 2.78 -0.45; O -0.40 1.43 -2.97; In -1.47 -0.72 2.90; O -1.57 -1.49 -2.57; O 1.47 -1.15 -2.84; O -2.73 0.60 1.93; O -0.88 -2.57 2.10; O -3.21 0.53 -1.20; O -2.47 -2.44 -0.34", "its_own_atoms'_wavenumbers_cm⁻¹": [561, 465, 426], "highest_filled_Kohn–Sham_level,_where_it's_over_the_valence_edge_and_lies_at_the_defect,_from_the_conduction_edge_eV": {"r²SCAN": -0.84, "HSE06": -1.83, "DD-PBE0": -2.71, "HISS": -2.59, "HSE06, relaxed": -1.86}, "formation_energy_eV": {"r²SCAN": 3.8, "HSE06": 3.58, "DD-PBE0": 3.22, "HISS": 3.44, "HSE06, relaxed": 3.54}, "of_which_the_images'_correction_in_r²SCAN_eV": 0.13, "to_add_for_a_free_energy_eV": {"against": "1 bar of N₂ and 0.2 bar of O₂"}}], "between_the_charges'_forms_in_r²SCAN_Å": {"+1 and 0": 0.7, "+1 and −1": 0.4, "0 and −1": 0.4}, "levels_from_the_conduction_edge_eV": {"(+1/−1)": {"r²SCAN": -0.82, "HSE06": -1.0, "DD-PBE0": -1.39, "HISS": -1.36, "HSE06, relaxed": -1.02}, "(+1/0)": {"r²SCAN": -0.97, "HSE06": -0.92, "DD-PBE0": -1.32, "HISS": -1.38, "HSE06, relaxed": -0.93}, "(0/−1)": {"r²SCAN": -0.67, "HSE06": -1.08, "DD-PBE0": -1.46, "HISS": -1.34, "HSE06, relaxed": -1.1}}, "those_levels_over_the_valence_edge_eV": {"(+1/−1)": {"r²SCAN": 0.38, "HSE06": 1.38, "DD-PBE0": 1.9, "HISS": 1.92, "HSE06, relaxed": 1.41}, "(+1/0)": {"r²SCAN": 0.23, "HSE06": 1.46, "DD-PBE0": 1.97, "HISS": 1.9, "HSE06, relaxed": 1.49}, "(0/−1)": {"r²SCAN": 0.53, "HSE06": 1.3, "DD-PBE0": 1.84, "HISS": 1.94, "HSE06, relaxed": 1.32}}, "correlation_energy_U,_the_second_electron's_level_less_the_first's_eV": {"r²SCAN": 0.3, "HSE06": -0.16, "DD-PBE0": -0.13, "HISS": 0.04, "HSE06, relaxed": -0.17}, "stablest_of_these_charges_at_the_conduction_edge,_before_any_hop": {"r²SCAN": "−1", "HSE06": "−1", "DD-PBE0": "−1", "HISS": "−1", "HSE06, relaxed": "−1"}, "those_methods_agree_on_it": true, "formation_energy_of_this_site's_bare_vacancy,_before_any_settling_elsewhere,_by_charge_eV": {"+2": {"r²SCAN": 3.82, "HSE06": 4.11, "DD-PBE0": 4.92, "HISS": 5.17, "HSE06, relaxed": 4.15}, "0": {"r²SCAN": 3.98, "HSE06": 3.83, "DD-PBE0": 3.9, "HISS": 4.3, "HSE06, relaxed": 3.82}}, "energy_of_filling_it_from_½N₂,_with_electrons_at_the_conduction_edge_eV": {"from charge 0 to −1": {"r²SCAN": -0.18, "HSE06": -0.25, "DD-PBE0": -0.67, "HISS": -0.86, "HSE06, relaxed": -0.28}, "from charge +2 to −1": {"r²SCAN": -0.02, "HSE06": -0.53, "DD-PBE0": -1.7, "HISS": -1.74, "HSE06, relaxed": -0.6}}, "note_on_the_runs": "A run of rough relaxations has up to four, with the time of all and the steps of the longest.", "run_times": ["rough r²SCAN relaxations of a search, in our DFT code, 27 runs (156 atoms): 85 to 2,053 s each on 4 vCPUs (AMD EPYC, Intel Xeon).", "relaxations with a learned potential, and not DFT, 2 runs (156 atoms): 3 to 6 s each on one shared H100.", "r²SCAN relaxation and single point, in our DFT code, 3 runs (156 atoms): 205 to 425 s each on 8 vCPUs (AMD EPYC, Intel Xeon).", "single points in HSE06, DD-PBE0, HISS, with the search for lower states, in our DFT code, 3 runs (156 atoms): 42 to 113 s each on one H100.", "HSE06 relaxation and single point, in our DFT code, 3 runs (156 atoms): 24 to 45 s each on one H100.", "r²SCAN force constants by finite differences, in our DFT code, 3 runs (156 atoms): 209 to 502 s each on 8 vCPUs (AMD EPYC, Intel Xeon).", "the molecule N₂ in each method, with its modes, in our DFT code (2 atoms): 216 s on 8 vCPUs (Intel Xeon).", "the molecule O₂ in each method, in our DFT code (2 atoms): 50 s on one H200.", "rough r²SCAN relaxations of a search, in our DFT code (156 atoms): 11 s on one H200.", "r²SCAN relaxation and single point, in our DFT code (156 atoms): 15 s on one H200.", "single points in HSE06, DD-PBE0, HISS, with the search for lower states, in our DFT code (156 atoms): 35 s on one H200.", "HSE06 relaxation and single point, in our DFT code (156 atoms): 19 s on one H200.", "single points in r²SCAN, HSE06, DD-PBE0, HISS, with the search for lower states, in our DFT code (156 atoms): 98 s on one H200.", "single points in HSE06, with the search for lower states, in our DFT code (156 atoms): 32 s on one H200."]}